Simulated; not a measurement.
{"property": "adsorption energy", "adsorbate": "Cr(CO)6", "adsorbate_name": "hexacarbonylchromium", "adsorbate_formula": "C6CrO6", "surface": "bare monoclinic HfO₂(-111)", "series": ["Adsorption of the metal carbonyls on bare monoclinic HfO₂(-111), changing the metal", "Adsorption of Cr(CO)6 on bare oxides, changing the oxide", "Adsorption of Cr(CO)6 on monoclinic HfO₂(-111), changing how the surface is ended"], "definition": "The energy of the slab with one adsorbate, less those of the relaxed clean slab and the free adsorbate, so that a negative one means binding. It has no zero-point, thermal or spin–orbit term.", "method": "Plane-wave PAW DFT, with a dipole correction and Gaussian smearing of 0.01 eV, extrapolated to none. r²SCAN+rVV10 relaxed the slabs at a cutoff of 570 eV with the Γ point. rev-vdW-DF2, RPBE-D3, HSE06-D3 and ωB97M-V are self-consistent single points on those structures, at 510 eV (570 for ωB97M-V). D3 is the dftd3 library's, with zero damping for RPBE and Becke–Johnson damping for HSE06. The free adsorbate is in a box, at Γ, relaxed from a conformer that the learned potential OrbMol chose. The DFT code's cutoffs are the middle of a smooth edge, and its single points have its search for lower electronic states. The slab's runs have no spin, and that with the adsorbate was tested for a magnetic state.", "slab": "The slab was cut from the bulk crystal, with 3 trilayers, of which the lowest is held. Its back is bare and relaxed. Its cell has 72 O and 36 Hf, and one adsorbate on one side, which is 0.76 per nm².", "search": "The learned potential PET-MAD with D3 and another learned potential proposed poses from 240 starts and 64 further moves. DFT took a few steps in 10 trials, and went on to relax 2. The search was for the whole molecule, and didn't look for its reactions, whose products may lie much lower. Starts were put in contact, so a barrier may lie between the gas and a structure here.", "known_errors": "Against 25 measured energies of small molecules on bare MgO, TiO₂ and ZnO, r²SCAN+rVV10 passed our check. It missed them by 0.12 eV on average (20% of their mean), always binding too strongly, and changes between like cases by 0.08 eV (23%). The other methods' errors in the energies were 9% in rev-vdW-DF2, 17% in RPBE-D3, 24% in HSE06-D3 and 19% in ωB97M-V. None of those adsorbates had Cr, so this case counts as unchecked. In 76 adsorptions of molecules on silicon and, less often, its oxide and nitride, mostly weak ones, the mean differences from our values corrected to CCSD(T) were 8% (0.05 eV) for r²SCAN+rVV10, 10% for rev-vdW-DF2, 12% for ωB97M-V, 15% for RPBE-D3 and 17% for HSE06-D3. In 70 random cases, two searches that were at least as thorough as this one differed by over 0.05 eV in five (by up to 1.2 eV, or about 50%), and in a sixth only one of them found a minimum with the molecule whole. So a lower structure is missed in a few per cent or more. In 25 cases, 1.3 to 2 times the area moved the energy by 0.02 eV on average (1%), and 0.19 at most. In 27 cases on nine crystalline faces, a slab half as thick again moved it by 0.01 eV on average (1%) and 0.08 at most, but on rutile TiO₂(110) the thickness moved it by up to 0.3 eV (12%).", "adsorption_energy_eV": {"r²SCAN+rVV10": -1.58, "rev-vdW-DF2": -1.08, "RPBE-D3": -0.62, "HSE06-D3": -1.58, "ωB97M-V": -1.36}, "agreement": "The 5 functionals agree on the sign. They span 0.96 eV, or 61% of r²SCAN+rVV10's value.", "log10_of_the_desorption_rate_per_s": {"about": "Only an estimate, which takes the binding energy for the barrier. Its prefactor of 1e16 per second is assumed, and could be off by two or three powers of ten. Each 0.1 eV of error in the energy is about another, and r²SCAN+rVV10 mostly binds too strongly, so the true rate is probably higher, and may lie outside the range. A reaction may come first.", "150 °C": {"r²SCAN+rVV10": -3, "range_over_the_functionals": [-3, 9]}, "300 °C": {"r²SCAN+rVV10": 2, "range_over_the_functionals": [2, 11]}}, "in_r²SCAN+rVV10": {"geometry": {"about": "A bond here is a distance within 0.4 Å of the sum of two covalent radii, or 0.3 Å with H.", "binding": "3 of its O are each bonded to 1 Hf of the surface; 1 of its C is bonded to 1 O of the surface.", "bonds_to_the_surface": {"adsorbate O (which had bonds to 1 C) to surface Hf (which had bonds to 6 O)": {"ang": [2.18, 2.39, 2.41], "bond_index_ICOBI": [0.47, 0.23, 0.23]}, "adsorbate C (which had bonds to 1 Cr and 1 O) to surface O (which had bonds to 2 Hf)": {"ang": [1.33], "bond_index_ICOBI": [1.16]}}, "height_of_its_lowest_O_over_the_outermost_O_ang": 0.86, "its_most_changed_bonds_free_and_adsorbed_ang": {"Cr–C": [[1.895, 2.055], [1.895, 1.805], [1.895, 1.823], [1.895, 1.938]], "C–O": [[1.142, 1.271], [1.142, 1.18], [1.142, 1.173], [1.142, 1.136]]}, "angles_free_and_adsorbed_deg": {"at its bonded C": [[180.0], [127.0]]}, "largest_move_in_the_slab_but_for_H_ang": {"Hf": 0.22}, "shortest_distance_to_its_periodic_images_ang": 7.26}, "parts_of_the_energy_eV": {"straining_the_slab": 1.67, "straining_the_adsorbate": 2.26, "joining_the_two_in_those_shapes": -5.51}, "rVV10's_term_within_the_whole_eV": -0.65, "bader_charges_e": {"net_on_the_adsorbate's_atoms": -0.21, "at_its_closest_bonds_before_and_after": {"adsorbate C (which had bonds to 1 Cr and 1 O)": [0.97, 1.3], "surface O (which had bonds to 2 Hf)": [-1.25, -1.31], "adsorbate O (which had bonds to 1 C)": [-1.18, -1.25], "surface Hf (which had bonds to 6 O)": [2.69, 2.73]}}, "dipole_of_the_free_adsorbate_debye": 0.0, "shift_of_the_vacuum_level_on_adsorption_eV": 0.42, "other_relaxed_structures": [{"binding": "2 of its O are each bonded to 1 Hf of the surface; 1 of its C is bonded to 1 O of the surface; 1 of its C is bonded to 1 Hf of the surface.", "closest_bonds": ["adsorbate O (which had bonds to 1 C) to surface Hf (which had bonds to 6 O), 2.22 Å", "adsorbate C (which had bonds to 1 Cr and 1 O) to surface O (which had bonds to 2 Hf), 1.34 Å"], "energy_from_the_same_zero_eV": -1.33}], "structure": {"about": "In Å, from the slab's nearest atom, with z along the outward normal.", "cell_ang": [[11.87, 0.0, 0.0], [-4.945, 11.033, 0.0], [0.0, 0.0, 30.0]], "adsorbate": ["Cr -0.02 -1.35 2.65", "C -1.42 -2.27 1.92", "O -2.15 -2.86 1.22", "C 0.79 -2.52 1.55", "O 1.17 -3.37 0.82", "C 1.52 -0.24 2.67", "O 2.44 0.43 2.54", "C 0.40 -2.44 4.13", "O 0.64 -3.12 5.02", "C -0.61 -0.04 1.18", "O -1.62 0.74 1.20", "C -1.08 -0.27 3.86", "O -1.72 0.32 4.59"], "nearest_atoms_of_the_slab": ["O 0.00 0.00 0.00", "Hf -1.81 1.01 -0.96", "Hf -2.32 -2.99 -1.16", "Hf 0.85 -4.21 -1.42", "O 2.84 -4.68 -0.74", "O -0.31 -2.38 -1.32", "O -2.88 -0.92 -0.70", "O -3.51 -4.60 -0.55", "O -2.85 2.85 -0.55", "O -0.40 2.56 -0.98", "O -1.06 -4.74 -0.99", "O 2.07 -2.66 -2.21", "O 2.78 -0.88 -0.54", "Hf 3.96 -2.77 -0.95", "Hf 1.01 -0.86 -1.66", "O -0.72 0.17 -2.50", "O -4.34 -2.55 -1.98"]}}, "orbital_levels_from_the_vacuum_eV": {"about": "A thin slab's edges differ from a thick crystal's, and may be those of either face. An empty level within 1.2 eV of the vacuum is left out.", "r²SCAN+rVV10": {"clean_slab_over_the_whole_zone": {"highest_filled": -6.84, "lowest_empty": -2.36}, "free_adsorbate": {"highest_filled": -6.6, "lowest_empty": -2.26}, "clean_slab_on_the_mesh": {"highest_filled": -6.86, "lowest_empty": -2.3}, "with_the_adsorbate_on_the_mesh": {"highest_filled": -6.22, "lowest_empty": -2.95, "shares_of_those_on_the_adsorbate": [0.97, 0.84]}}, "HSE06": {"clean_slab_over_the_whole_zone": {"highest_filled": -7.52, "lowest_empty": -1.91}, "free_adsorbate": {"highest_filled": -7.08, "lowest_empty": -1.84}, "with_the_adsorbate_on_the_mesh": {"highest_filled": -6.72, "lowest_empty": -2.51, "shares_of_those_on_the_adsorbate": [0.97, 0.84]}}}, "runs_below": "They are those on the slab with its adsorbate, and any that ran out of memory. The references' had like inputs, and are left out with their warnings. The first steps were stopped after six on purpose, which the DFT code can call a failure.", "run_times": ["relaxations with a learned potential, and not DFT (121 atoms): 45 s on one shared H100.", "search for poses with the learned potential PET-MAD-S 1.6.0 and D3 (121 atoms): 1,975 s on 16 vCPUs (AMD EPYC).", "r²SCAN+rVV10 first steps from several poses in the DFT code, 3 runs (121 atoms): 446 to 983 s each on 8 vCPUs (Intel Xeon).", "r²SCAN+rVV10 relaxation, 2 runs (121 atoms): 667 to 669 s each on 8 vCPUs (Intel Xeon).", "run in the DFT code that needed more memory, 2 runs: 576 to 1,535 s each on 8 vCPUs (Intel Xeon).", "r²SCAN+rVV10 single point (121 atoms): 713 s on 16 vCPUs (Intel Xeon).", "r²SCAN+rVV10 single point (121 atoms): 747 s on 8 vCPUs (Intel Xeon).", "rev-vdW-DF2 and RPBE single points (121 atoms): 212 s on 8 vCPUs (Intel Xeon).", "HSE06 single point (121 atoms): 1,038 s on 8 vCPUs (Intel Xeon).", "ωB97M-V single point (121 atoms): 5,116 s on 16 vCPUs (Intel Xeon)."]}